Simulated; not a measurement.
{"formula": "CsSbCl4", "space_group": "C2/m", "property": "Mössbauer parameters", "of": {"nucleus": "121Sb"}, "method": {"name": "r²SCAN+rVV10", "program": "dft", "known_error": "In our tests its isomer shifts missed 16 measured ones by 0.5 mm/s on average, and its quadrupole couplings missed 83 measured ones of various elements, three of them Sb's, by 10% in the median."}, "notes": ["The parameters are for atoms at rest. Velocities are for the γ ray of 37.13 keV. The coupling is eQVzz, for the ground level's tabulated quadrupole moment Q of −543 mb (Stone, IAEA, INDC(NDS)-0833, 2021).", "The isomer shift is against InSb, from the density at the nucleus by a straight line that is fitted to the measured shifts of 16 sites. In our tests that line put InSb itself at +0.47 mm/s, and not at zero. How well it ranks similar crystals hasn't been tested.", "Spin–orbit coupling is left out, which can move the gradients at and beside Sb. In our tests it moved some heavy elements' by next to nothing, and Bi's in Bi₂Se₃ by over half.", "The remaining notes are on the crystal's structure and ground state.", "The gap of a halide in r²SCAN+rVV10 is typically 25 to 35% too narrow, by our tests.", "With spin–orbit coupling a gap in r²SCAN+rVV10 is usually too narrow, so it needn't be nearer the real one than the gap without."], "structure": {"cell": {"a": 12.369, "b": 7.308, "c": 8.882, "beta": 115.18}, "sites": [["Cs", "4i", 0.1146, 0, 0.3674], ["Sb", "4i", 0.3856, 0, 0.1093], ["Cl", "4g", 0, 0.2398, 0], ["Cl", "4i", 0.4238, 0, 0.6488], ["Cl", "8j", 0.1775, 0.2454, 0.7525]], "relaxed_in": "r²SCAN+rVV10", "starting_structure": "a calculated one from the Alexandria database"}, "values": {"sites": {"Sb": {"isomer_shift_mm_per_s": -8.1, "quadrupole_coupling_mm_per_s": 6.18, "Vzz_1e21_V_per_m2": -14.1, "asymmetry": 0.06, "Vzz_axis": "at 26° to its shortest bond (to Cl)"}}}, "ground_state": {"method": "r²SCAN+rVV10", "program": "dft", "energy_above_hull_meV_per_atom": 8, "magnetic_order": "none"}, "notes_on_the_results": {"notes": ["By Löwdin's projections, Sb's valence shell holds 1.89 s and 1.99 p electrons, of which the p orbital along the axis of Vzz holds 0.73 electrons, and the two across it 0.63 each on average. These counts move charge from anions to cations, so they compare only between sites with like neighbours, and to about 0.03 electron. In our tests an imbalance of under 0.2 electron followed the gradient poorly. In a few test crystals an s electron was worth about −19 mm/s of shift, and a p electron +1."]}, "run_times": {"this_property": ["r²SCAN+rVV10 single point with electric field gradients (12 atoms, 120 k-points): 16 s on 16 vCPUs (Intel Xeon).", "r²SCAN+rVV10 single point (12 atoms, 120 k-points): 11 s on 16 vCPUs (Intel Xeon).", "Together these used 7.2 vCPU-minutes."]}}